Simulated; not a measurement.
{"formula": "CaPtSn3", "space_group": "I4mm", "property": "plasma frequency and Fermi velocity", "method": {"name": "r²SCAN", "program": "The DFT code and BoltzTraP2 26.3.1", "known_error": "In our tests on 28 metals, its plasma frequencies missed the measured ones by 13% in the median and were mostly too high, most of all in the magnets Fe and FeSn, at 1.7 and 2.6 times the measured."}, "notes": ["BoltzTraP2 interpolated the bands from 990 irreducible k-points. The sums over the Fermi surface are at 300 K, without spin–orbit coupling. The plasma frequency is Drude's, unscreened. All electrons are taken to have one mean free path λ, which isn't calculated. Correlations that make electrons heavier are left out.", "The remaining notes are on the crystal's structure and ground state.", "r²SCAN puts grey tin, the reference for Sn, about 0.1 eV per atom too far below white tin, the metal (against the real difference in Mehl et al., arXiv:2010.07168). So a metal's formation energy can be about 0.1 eV too high for each Sn atom, as our fit to measured intermetallics also finds, with a wide scatter. That changes its energy above the hull only where elemental Sn is a competing phase."], "structure": {"cell": {"a": 4.752, "c": 11.318}, "sites": [["Ca", "2a", 0, 0, 0], ["Pt", "2a", 0, 0, 0.3603], ["Sn", "2a", 0, 0, 0.5872], ["Sn", "4b", 0, 0.5, 0.2531]], "relaxed_in": "r²SCAN", "starting_structure": "a guess, made by putting other elements into another crystal's structure, and relaxing or resizing it with learned potentials"}, "values": {"plasma_frequency_eV": 3.94, "rms_fermi_velocity_1e5_m_per_s": 7.26, "resistivity_times_mean_free_path_1e-16_ohm_m2": 24.5, "lowest_plasma_frequency_eV": 3.8, "highest_plasma_frequency_eV": 4.02, "resistivity_times_mean_free_path_along_best_axis_1e-16_ohm_m2": 23.6, "resistivity_times_mean_free_path_along_worst_axis_1e-16_ohm_m2": 24.9}, "ground_state": {"method": "r²SCAN", "program": "dft", "energy_above_hull_meV_per_atom": 86, "magnetic_order": "none"}, "notes_on_the_results": {"notes": ["The plasma frequency is 4.02 eV in the ab plane and 3.80 along c, with a root mean square of 3.94. On their own k-mesh, these sums have 0.29 states per eV and atom at the Fermi level.", "The resistivity times λ is 24.9 × 10⁻¹⁶ Ω m² in the ab plane and 23.6 along c, with a harmonic mean of 24.5."]}, "run_times": {"this_property": ["r²SCAN single point with band energies, 5 runs (5 atoms, 400 k-points): from 13 s (bands at 153 k-points) to 32 s (bands at 320 k-points) on 4 vCPUs (AMD EPYC), summing to 1.9 min.", "r²SCAN single point with band energies, 2 runs (5 atoms, 400 k-points): 8 s (bands at 387 k-points) and 17 s (bands at 990 k-points) on 16 vCPUs.", "BoltzTraP2, band interpolation and Boltzmann transport, 4 runs (5 atoms, 3 bands): from 7 s (387 irreducible k-points) to 12 s (990 irreducible k-points) on 4 vCPUs (Intel Xeon), summing to 36 s.", "Together these used 16 vCPU-minutes."]}}